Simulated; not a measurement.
{"formula": "Cs2TlCl5", "space_group": "Pnma", "property": "band gap under pressure", "method": {"name": "r²SCAN+rVV10, from cells of slightly less and more volume with the shape and atoms relaxed, at 0 K", "program": "dft", "known_error": "In our tests of r²SCAN on nine mostly stiff crystals without moments, the gap's dE/d ln V was on average 1.0 eV from the measured one and its dE/dP 7 meV per GPa, though a soft crystal's error per GPa can be many times that."}, "notes": ["The slopes leave out spin–orbit coupling, which can change them.", "The remaining notes are on the crystal's structure and ground state.", "The gap of a halide in r²SCAN+rVV10 is typically 25 to 35% too narrow, by our tests."], "caution": "Some of these results are doubtful; see the notes after them.", "structure": {"cell": {"a": 9.239, "b": 7.426, "c": 14.923}, "sites": [["Cs", "4c", 0.0319, 0.25, 0.2026], ["Cs", "4c", 0.3245, 0.25, 0.9211], ["Tl", "4c", 0.3107, 0.25, 0.5706], ["Cl", "4a", 0, 0, 0], ["Cl", "4c", 0.1978, 0.25, 0.4144], ["Cl", "4c", 0.4777, 0.25, 0.7033], ["Cl", "8d", 0.1537, 0.5096, 0.6246]], "relaxed_in": "r²SCAN+rVV10", "starting_structure": "a measured one from the Crystallography Open Database"}, "values": {"gap_slope_with_pressure_meV_per_GPa": 18.7, "gap_slope_with_log_volume_eV": -0.36, "least_direct_gap_slope_with_log_volume_eV": -0.47, "hydrostatic_bulk_modulus_GPa": 19.3}, "ground_state": {"method": "r²SCAN+rVV10", "program": "dft", "energy_above_hull_meV_per_atom": 0, "band_gap_eV": 2.27, "band_gap_with_spin_orbit_eV": 2.28, "magnetic_order": "none"}, "notes_on_the_results": {"notes": ["With 2% less and more volume (steps of 0.02 in ln V), and the shape and atoms relaxed, the pressure changes by +0.41 and −0.36 GPa, which is a bulk modulus of 19.3 GPa. Each 1% of volume changes a by 0.41%, b by 0.30% and c by 0.29%.", "The r²SCAN+rVV10 gap changes by +5 meV when squeezed and by −9 meV when stretched, so dE/d ln V is −0.36 eV and dE/dP is 18.7 meV per GPa. The two sides differ, so that slope is rough.", "The least direct gap changes by +10 meV when squeezed and by −9 meV when stretched, so its dE/d ln V is −0.47 eV and its dE/dP is 24.4 meV per GPa.", "Its elastic constants didn't settle whether the structure is mechanically stable, and these results are for it with its symmetry kept.", "A slope of under 1 eV in the volume is within the method's error, so even its sign is unsure."]}, "run_times": {"this_property": ["r²SCAN+rVV10 relaxation in a fixed cell, 6 runs (32 atoms, 48 k-points): from 29 s (1 step) to 57 s (6 steps) on 16 vCPUs (AMD EPYC), summing to 4.2 min.", "r²SCAN+rVV10 single point with band energies, 3 runs (32 atoms, 12 k-points): from 15 s (bands at 34 k-points) to 19 s (bands at 18 k-points) on 16 vCPUs (AMD EPYC), summing to 51 s.", "Together these used 80 vCPU-minutes."]}}